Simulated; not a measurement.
{"step": "Ta(N(CH3)2)2* → Ta(N(CH3)2)* + N(CH3)2*", "face": "Al₃Ta(110)", "about": "Part of a network of reactions for the thermal atomic layer deposition of Al3Ta on itself. The slab was cut from the crystal at rev-vdW-DF2's lattice (a = 3.846, c = 8.550 Å), and is 8.1 Å thick, with its lowest 57% of atoms held and Al outermost. In rev-vdW-DF2 it had the lowest surface energy of 23 endings of 9 low-index faces that aren't polar, each in its smallest cell, at chemical potentials midway between those of the film's equilibria with its two neighbouring solids. In rev-vdW-DF2's tests of this slab with Cl, CO and an adatom, a finer k-mesh than the energies' moved an energy of adsorption by up to 0.01 eV (0.7%), a wider cell (where the site was the same) by 0.01 eV (0.6%), and more held layers by 0.04 eV (2.3%), where the percentages are of those energies' mean size.", "method": "Plane-wave PAW DFT in our DFT code. rev-vdW-DF2 made the structures and vibrations, from starts that learned potentials proposed, and r²SCAN+rVV10, optB88-vdW and RPBE are single points on those structures. optB88-vdW is close kin to rev-vdW-DF2, so their agreement shows little, and RPBE has no dispersion, so it binds large fragments too weakly. A star marks what is adsorbed. Each fragment is alone in its cell on a clean face, where a film that grows is crowded and rough. Energies are electronic, with no zero-point energy unless they say so. The slab is Al66Ta18, with its lowest 48 atoms held, in a cell of 1.40 nm² by 27.5 Å, with a dipole correction. Its k-mesh is 2×2 shifted for structures and 3×3 for energies, which are extrapolated from a Gaussian smearing of 0.2 eV. Each energy had a search for lower electronic states. rev-vdW-DF2's also tested for a magnet, and the other methods have spin only where it found one. Wavenumbers are with the slab held still, so by the reduced mass the stretch of a bond to one of its atoms is too low, by up to about half where that atom is much the lighter. Reactants and products are each at their lowest found, and apart, from runs that aren't among those timed here. Atoms count as bonded within 1.22 times the sum of their covalent radii plus 0.1 Å, and hollows of different stacking aren't told apart.", "search": "The learned potential PET-MAD began 18 scans and 40 guesses with the bonds half made, and refined the lowest, which it also tried at 24 other places. Another learned potential climbed from 32 copies of the lowest tops. DFT tried 4 of the lowest paths, and a lower one may exist. Moves between sites and conformers are taken to be faster than the step. One calculator jumped between all these structures, which is the likely cause of any warning on its trajectory's energy.", "known_errors": ["Against 15 barriers of small molecules on Ru, Rh, Ir and NiAl, derived from measurements (three are those of functionals that match molecular beams, one of them RPBE), the mean absolute error was 0.41 eV (46% of the mean size) in rev-vdW-DF2, 0.50 (55%) in r²SCAN+rVV10, 0.35 (39%) in optB88-vdW and 0.16 (18%) in RPBE. On average rev-vdW-DF2 put the 7 from the gas 0.56 eV (77%) too low, the 5 splittings on the surface 0.29 eV (31%) too low and the 3 recombinations 0.28 eV (22%) too high. In rev-vdW-DF2, 29 differences between them of over 0.2 eV (0.87 on average) were 58% off, and 86% had the right sign. So rev-vdW-DF2 missed our pass mark (0.2 eV and 25%, with differences under 50% off and 85% right in sign). RPBE met it. Trends between faces are barely tested. No measured case had a halogen, a precursor or a large ligand, or was on Mo or a silicide.", "In all 26 whole reactions that were checked against tabulated enthalpies (of metal halides, carbonyls and RuO₄), all four methods put the way from the gaseous precursor to the film too far uphill, by a mean 1.6 to 1.9 eV a molecule (47% to 57% of the mean size). Their spread doesn't show this error, and how it's shared among the steps is unknown.", "A random 162 steps were searched again on PET-MAD alone, about three times as hard and from another seed. In rev-vdW-DF2 its top was over 0.1 eV lower (about 14% of a typical barrier) in 24, and that much higher in 11. Only 10 of the lower ones were converged saddles that lead to the products, and those were at most 0.5 eV lower.", "As a test of the program alone, VASP made r²SCAN+rVV10 single points on the same structures for 1099 steps of smaller fragments without spin. Its barriers differed from our DFT code's by a mean 0.004 eV (0.6% of their mean size), and by at most 0.03."], "outcome": "The top is a saddle that was converged on DFT's forces, with a negative curvature along its mode. DFT relaxations from its two sides gave the structures before and after it. Those could stop at 0.05 eV/Å, so either may be a shelf and no true minimum.", "top_above_the_reactants_eV": {"rev-vdW-DF2": 1.1, "r²SCAN+rVV10": 1.22, "optB88-vdW": 1.06, "RPBE": 0.81, "range": "0.41 eV, 39% of their mean size (0.16 eV without RPBE)"}, "reaction_energy_eV": {"rev-vdW-DF2": 0.36, "r²SCAN+rVV10": 0.34, "optB88-vdW": 0.32, "RPBE": -0.14, "range": "0.50 eV, 172% of their mean size (0.04 eV without RPBE)", "signs": "differ, but only by RPBE's"}, "rates": {"about": "By transition-state theory, at kT/h over the highest in free energy of the top and the two sides, with no tunnelling, diffusion or count of equivalent paths. Where two fragments meet, a constant is per site, and is to be multiplied by both coverages. The adsorbate's atoms vibrate harmonically on a rigid slab, with imaginary modes and those under 50 cm⁻¹ raised to that, which understates the entropy of what is loosely bound.", "°C": [200, 300, 400], "forward": {"rev-vdW-DF2_zero_point_change_to_the_top_eV": -0.04, "rev-vdW-DF2_prefactor_over_the_top_at_300_°C_per_s": "3.0e+13", "log10_rate_constant_per_s": {"rev-vdW-DF2": [2.1, 4.1, 5.6], "r²SCAN+rVV10": [1.0, 3.2, 4.7], "optB88-vdW": [2.6, 4.5, 5.9], "RPBE": [5.3, 6.8, 7.8], "range": [4.3, 3.6, 3.1], "range_without_RPBE": [1.6, 1.3, 1.2]}}, "backward": {"rev-vdW-DF2_zero_point_change_to_the_top_eV": -0.05, "rev-vdW-DF2_prefactor_over_the_top_at_300_°C_per_s": "5.8e+12", "log10_rate_constant_per_s": {"rev-vdW-DF2": [5.3, 6.7, 7.6], "r²SCAN+rVV10": [4.0, 5.5, 6.6], "optB88-vdW": [5.4, 6.7, 7.6], "RPBE": [3.2, 4.9, 6.1], "range": [2.2, 1.8, 1.5], "range_without_RPBE": [1.4, 1.2, 1.0]}}}, "in_rev-vdW-DF2": {"apart": {"Ta(N(CH3)2)2*": "Ta to 4 Al and 1 Ta; N to 1 Al (×2)", "Ta(N(CH3)2)*": "Ta to 5 Al", "N(CH3)2*": "N to 2 Al"}, "along_the_path": {"before": {"eV_against_the_top_on_the_structures_mesh": -0.88, "parting_Ta1–N6_Å": 2.17, "bonded": "Ta to 5 Al; N to 1 Al"}, "top": {"eV_against_the_top_on_the_structures_mesh": 0.0, "parting_Ta1–N6_Å": 3.47, "bonded": "Ta to 5 Al and 1 Ta; N to 1 Al"}, "after": {"eV_against_the_top_on_the_structures_mesh": -0.69, "parting_Ta1–N6_Å": 5.67, "bonded": "Ta to 5 Al and 1 Ta; N to 2 Al"}}, "at_the_top": {"bonds_to_the_slab_Å": {"Ta1–Al(s)": [2.65, 2.69, 3.07, 3.12, 3.2], "Ta1–Ta(s)": [2.68], "N6–Al(s)": [1.91]}, "own_bonds_Å": {"C2–N6": 1.46, "N6–C7": 1.46, "Ta1–N15": 1.99, "C11–N15": 1.45, "Ta1–C16": 2.73, "N15–C16": 1.46}, "bader_charge_e": -0.98, "bader_charges_e": {"Ta1": 0.27, "C2": 0.33, "N6": -1.32, "C7": 0.32, "C11": 0.36, "N15": -1.14, "C16": 0.29}, "work_function_eV": {"clean": 4.01, "with_it": 3.6}, "d_band_centre_of_the_bonded_atoms_when_clean_eV": 0.47, "largest_move_of_a_slab_atom_Å": 0.29, "wavenumbers_cm-1": "44i 34 42 70 73 82 96 113 132 161 179 180 231 255 265 278 296 307 314 478 517 894 910 1032 1036 1049 1070 1102 1109 1124 1146 1207 1233 1373 1381 1387 1402 1409 1412 1413 1424 1431 1436 1453 1459 2811 2815 2836 2865 2882 2892 2893 2916 2931 2964 2973 2987", "structure_Å": "Ta1 0.00 0.00 1.25; C2 -3.68 0.68 2.87; H3 -3.11 0.34 3.76; H4 -3.91 -0.20 2.25; H5 -4.65 1.09 3.24; N6 -2.92 1.67 2.11; C7 -2.62 2.82 2.95; H8 -2.02 3.56 2.40; H9 -2.07 2.53 3.86; H10 -3.55 3.33 3.29; C11 2.54 -0.51 3.21; H12 2.81 -1.40 2.62; H13 3.37 0.22 3.11; H14 2.48 -0.81 4.27; N15 1.29 0.04 2.76; C16 0.83 1.17 3.57; H17 0.59 0.85 4.60; H18 -0.10 1.60 3.14; H19 1.57 1.99 3.60; Ta(s) 0.74 -0.08 -1.32; Al(s) -1.99 -0.05 -1.08; Al(s) 2.01 -2.17 0.03; Al(s) -0.68 2.25 0.02; Al(s) -0.74 -2.36 0.20; Al(s) 2.04 2.02 0.03; Al(s) -3.36 1.98 0.28"}}, "run_times": ["a search for a fragment's poses with the learned potential PET-MAD (103 atoms): 881 s on 16 vCPUs (AMD EPYC).", "a search for a step's saddles with the learned potential PET-MAD (103 atoms): 1,360 s on 16 vCPUs (AMD EPYC).", "rev-vdW-DF2 search for a saddle and its ends in our DFT code, with the learned potential PET-MAD choosing the steps, 2 runs (103 atoms): 755 to 1,776 s each on 16 vCPUs (AMD EPYC).", "rev-vdW-DF2 relaxation of a slab in our DFT code (84 atoms): 35 s on 16 vCPUs (AMD EPYC).", "rev-vdW-DF2 single point on a slab in our DFT code, with a search for lower electronic states, 3 runs (84 to 103 atoms): 17 to 259 s each on 16 vCPUs (AMD EPYC).", "r²SCAN+rVV10 single point on a slab in our DFT code, with a search for lower electronic states, 2 runs (84 to 103 atoms): 101 to 430 s each on 16 vCPUs (AMD EPYC, Intel Xeon).", "optB88-vdW single point on a slab in our DFT code, with a search for lower electronic states, 2 runs (84 to 103 atoms): 38 to 117 s each on 16 vCPUs (AMD EPYC).", "RPBE single point on a slab in our DFT code, with a search for lower electronic states, 2 runs (84 to 103 atoms): 43 to 89 s each on 16 vCPUs (AMD EPYC).", "searches for saddles and their ends with a learned potential, and not DFT (103 atoms): 33 s on one shared H100.", "rev-vdW-DF2 force constants of an adsorbate by finite differences in our DFT code, 4 runs (103 atoms): 970 to 1,603 s each on 16 vCPUs (Intel Xeon)."]}